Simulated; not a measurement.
{"formula": "PbPd(BO3)2", "space_group": "R-3", "property": "relaxed structure and formation energy", "method": {"name": "r²SCAN", "program": "dft", "known_error": "On oxides and halides in our tests, it missed measured formation enthalpies by 0.07 eV per atom and volumes by 1% on average. Its competing phases and elements may have used any of our builds. Put on one zero, their energies agreed within 0.13 meV per atom in nine of ten, but about one magnetic run in fifty ended in another state."}, "notes": ["A learned potential took the relaxation's first steps, and DFT finished it. No distortion of lower symmetry was looked for, except any that an order of spins or orbitals brings, so the crystal may be unstable against one.", "The values with spin–orbit coupling rest on a further run, with no atom moved. All the others leave it out. In our tests on four compounds of Pb, formation energies lay 0.12 eV per atom below measured enthalpies on average without the coupling, and 0.03 below with it.", "The hull is built from a list of measured and predicted phases of these elements, in the same method. Most of those were relaxed by a learned potential and then loosely by DFT, which in a few left the potential's cell as it was.", "In our tests the cohesive energies of 22 transition metals missed by 0.4 eV per atom on average, and a compound carries its elements' errors in proportion.", "Without spin–orbit coupling, which lowers free atoms of Tl, Pb, Bi and Po, the cohesive energy is too high.", "Our list of phases has no other structure of this formula, so none was compared.", "In our tests on compounds of Rh, Ir, Pd, Pt or Au with oxygen or a halogen, the gap in r²SCAN was typically 30 to 50% narrower than HSE06's, which may itself be too wide."], "values": {"formation_energy_eV_per_atom": -1.696, "energy_above_hull_meV_per_atom": 40, "cohesive_energy_eV_per_atom": 5.33, "band_gap_eV": 1.71, "gap_is_direct": false, "least_direct_gap_eV": 1.83, "density_g_per_cm3": 6.19, "volume_Å3_per_atom": 11.57, "magnetic_order": "none", "formation_energy_with_spin_orbit_eV_per_atom": -1.662, "band_gap_with_spin_orbit_eV": 1.69, "least_direct_gap_with_spin_orbit_eV": 1.82, "dimensions_of_bonding": 3, "is_polar": false, "nearest_neighbours_Å": {"B–O": 1.38, "Pd–O": 2.0, "Pb–O": 2.53}, "neighbours": {"Pb": "6 O at 2.53 Å [PbO₆ octahedron, angles 81 to 99°]", "Pd": "6 O at 2.00 Å [PdO₆ octahedron]", "B": "3 O at 1.38 Å", "O": "1 B at 1.38 Å, 1 Pd at 2.00 Å (B–O–Pd 124°) and 1 Pb at 2.53 Å"}, "shortest_distances_of_other_pairs_Å": {"Pb–Pd": 3.99}, "lowest_mixture_of_other_formulas": [{"formula": "PbB4O7", "space_group": "Pmn2_1", "share_of_atoms": 0.6, "formation_energy_eV_per_atom": -2.424, "structure_is_from": "the Materials Project"}, {"formula": "PbPd6O8", "space_group": "Fm-3m", "share_of_atoms": 0.25, "formation_energy_eV_per_atom": -0.736, "structure_is_by_analogy": true}, {"formula": "PbO2", "space_group": "P4_2/mnm", "share_of_atoms": 0.1, "formation_energy_eV_per_atom": -0.964, "structure_is_from": "the Materials Project"}, {"formula": "O2", "space_group": "C2/m", "share_of_atoms": 0.05, "formation_energy_eV_per_atom": -0.028, "structure_is_from": "the Materials Project"}], "energy_above_that_mixture_meV_per_atom": 40}, "structure": {"cell": {"a": 4.854, "c": 17.006}, "sites": [["Pb", "3a", 0, 0, 0], ["Pd", "3b", 0, 0, 0.5], ["B", "6c", 0, 0, 0.2294], ["O", "18f", 0.0332, 0.405, 0.9014]], "relaxed_in": "r²SCAN", "before_relaxation": {"source": "a calculated one from the Alexandria database", "space_group": "R-3", "cell": {"a": 4.919, "c": 17.181}, "sites": [["Pb", "3a", 0, 0, 0], ["Pd", "3b", 0, 0, 0.5], ["B", "6c", 0, 0, 0.2299], ["O", "18f", 0.0356, 0.4058, 0.902]]}}, "notes_on_the_results": {"notes": ["Through its 6 O, Pb shares corners with 6 Pd and 6 B. Through its 6 O, Pd shares corners with 6 Pb and 6 B. Through its 3 O, B shares corners with 3 Pb and 3 Pd.", "The formation energy is relative to fcc Pb, fcc Pd (ferromagnetic in r²SCAN, unlike the real metal; the moments lower that metal by about 10 meV per Pd atom), α-rhombohedral B and O₂ molecules.", "No moments survive from a start with parallel spins.", "The band gap is indirect, from the zone-boundary point k = (0, 0.5, 1) to the zone-boundary point k = (0.5, 0, 0.5). The least direct gap lies at a point near k = (0.09, 0.33, 0.22). Here k is in the reciprocal axes of the conventional cell."]}, "run_times": {"relaxation_and_ground_state": ["The learned potential PET-MAD, first guess at the structure, which DFT may not use (10 atoms): 13 s on 4 vCPUs (Intel Xeon).", "r²SCAN single point, 3 runs (10 atoms): from 5 s (4×4×4 k-mesh) to 18 s (320 k-points) on 4 vCPUs (Intel Xeon), summing to 30 s.", "r²SCAN relaxation (10 atoms, 81 k-points, 6 steps): 5 s on 4 vCPUs (AMD EPYC).", "r²SCAN single point with band energies, 2 runs (10 atoms, 81 k-points): 6 s (bands at 75 k-points) and 14 s (bands at 139 k-points) on 4 vCPUs.", "r²SCAN+SOC single point with band energies (10 atoms, 4×4×4 k-mesh, bands at 11 k-points): 8 s on 4 vCPUs (AMD EPYC).", "Together these used 5.1 vCPU-minutes."]}}